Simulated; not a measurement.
{"formula": "ErPdSb", "space_group": "F-43m", "property": "the elastic constants, and the bulk, shear and Young's moduli", "method": {"name": "small strains, starting from the crystal as relaxed in r²SCAN+rVV10", "program": "our DFT code", "run_in": "r²SCAN+rVV10", "as_run": ["Our DFT code strained the relaxed crystal, in r²SCAN+rVV10."], "in_general": "The cell is strained slightly along each independent direction, its atoms are relaxed, and the elastic constants are read from the stresses, in the ground state's own method and magnetic order. The moduli are Hill's means for a dense polycrystal at 0 K. They say how a perfect crystal gives at first, and nothing of when it yields or breaks. Our DFT code, VASP or ABINIT gives the forces and stresses, and our own scripts fit the constants to them. Outside our DFT code they also relax the atoms, and they correct VASP's stress for its cutoff.", "caveats": ["Our PAW files hold the 4f electrons of Er in the core, as those of a trivalent ion, so its 4f moments and levels are left out unless a method treats that shell by name."]}, "notes": ["Our DFT code strained the relaxed crystal, in r²SCAN+rVV10."], "values": {"bulk_modulus_in_GPa": 104, "shear_modulus_in_GPa": 52, "Young's_modulus_in_GPa": 133}, "structure": {"cell": {"a": 6.49}, "sites": [["Er", "4a", 0, 0, 0], ["Pd", "4c", 0.25, 0.25, 0.25], ["Sb", "4b", 0.5, 0.5, 0.5]], "relaxed_in": "r²SCAN+rVV10", "starting_structure": "a calculated one from the Materials Project"}, "notes_on_the_results": {"notes": ["Elastic constants in GPa (atoms relaxed under strains of about 1%): C₁₁ = 166, C₁₂ = 73.6, C₄₄ = 55.6.", "A polycrystal, by Hill's mean: bulk modulus 104 GPa, shear modulus 51.7 GPa, Young's modulus 133 GPa, Poisson's ratio 0.29."]}, "run_times": {"this_calculation": ["Our DFT code, r²SCAN+rVV10 relaxation in a fixed cell for the elastic constants, 2 runs (3 atoms, 16×16×16 k-mesh, 3 steps): 27 to 36 s each on 16 vCPUs (AMD EPYC)."]}}